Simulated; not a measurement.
{"formula": "KCrSnS4", "space_group": "Pm", "property": "orbital make-up of the electronic states", "method": {"name": "r²SCAN, with Löwdin's projections of the states", "program": "our DFT code", "known_error": "In our tests on 61 crystals, our DFT code and VASP agreed within 0.05 eV on a centre and 1 point on a share nine times in ten, but another choice of orbitals often changes a share by 10 to 60% of itself, and typically moves a centre by 0.1 eV, or by 0.3 for an early metal's d and 0.7 for a metal's p."}, "notes": ["Our DFT code projects the states on free atoms' orbitals, made orthogonal by Löwdin's method, and our own script averages over energy, so counts and shares are approximate.", "A shell's centre is the mean energy of the middle 80% of its filled states, over all its element's atoms, and its marks are the means around their 10% and 90% points. Its count includes its share of the bonds, so a formally empty shell has one too.", "Energies are from the valence-band top, and states are counted down to −17 eV. A shell may have gaps between its marks, so its centre is a mean and needn't be a level. Weight in a distant band can pull a mark far out, and the centre too.", "The shares of the highest filled and the lowest empty state are means over any states that are degenerate with them. Those within 0.3 eV can differ, since a flatter band nearby can outweigh that state.", "The rest of the states lies in shells that aren't named, such as most elements' outer s, or in no orbital, as between the atoms. Most metals' empty p shells aren't projected on, so their neighbours' counts and shares take in part of that weight.", "These states are calculated without spin–orbit coupling, which would split Sn 5p.", "The remaining notes are on the crystal's structure and ground state.", "r²SCAN can choose the wrong magnetic order, or give one to a crystal that really has none."], "caution": "The crystal's structure or ground state is in some doubt; see the notes after the results.", "values": {"filled_shells": {"K 3p": {"electrons_per_atom": 6.0, "centre_eV": -13.37, "lower_mark_eV": -13.6, "upper_mark_eV": -13.0}, "Cr 3d": {"electrons_per_atom": 4.6, "centre_eV": -1.67, "lower_mark_eV": -4.6, "upper_mark_eV": -0.4}, "Sn 5s": {"electrons_per_atom": 1.2, "centre_eV": -7.65, "lower_mark_eV": -13.4, "upper_mark_eV": -4.4}, "Sn 5p": {"electrons_per_atom": 2.0, "centre_eV": null, "lower_mark_eV": null, "upper_mark_eV": -1.9}, "S 3p": {"electrons_per_atom": 4.7, "centre_eV": -2.12, "lower_mark_eV": -4.5, "upper_mark_eV": -0.5}}, "shares_within_0.3_eV_of_the_valence_band_top_percent": {"S 3p": 75, "Cr 3d": 21, "Sn 5p": 1, "the rest": 2}, "shares_within_0.3_eV_of_the_conduction_band_bottom_percent": {"S 3p": 39, "Sn 5s": 31, "Cr 3d": 21, "Sn 5p": 2, "the rest": 7}, "shares_of_the_highest_filled_state_percent": {"S 3p": 76, "Cr 3d": 22, "Sn 5p": 1, "the rest": 2}, "shares_of_the_lowest_empty_state_percent": {"S 3p": 40, "Sn 5s": 31, "Cr 3d": 21, "Sn 5p": 1, "the rest": 8}}, "structure": {"cell": {"a": 6.221, "b": 3.659, "c": 7.88, "beta": 105.92}, "sites": [["K", "1a", 0, 0, 0], ["Cr", "1a", 0.14, 0, 0.5072], ["Sn", "1b", 0.64, 0.5, 0.5019], ["S", "1a", 0.5266, 0, 0.6893], ["S", "1a", 0.7568, 0, 0.3177], ["S", "1b", 0.0482, 0.5, 0.682], ["S", "1b", 0.2303, 0.5, 0.3305]], "relaxed_in": "r²SCAN", "starting_structure": "a calculated one from the Materials Project"}, "ground_state": {"method": "r²SCAN", "program": "our DFT code", "energy_above_hull_meV_per_atom": 17, "magnetic_order": "antiferromagnetic"}, "notes_on_the_results": {"notes": ["Part of Sn 5p lies far down, among the s bands, which pull its lower mark down to −12.6 eV, and can pull its centre too, which comes out at −5.99 eV, so neither is given as a value.", "The highest energy at which K 3p holds most of the states is −13.14 eV, with no empty range between that and the next filled states.", "The remaining notes are on the crystal's structure and ground state.", "The crystal lies 17 meV per atom above another structure of this formula, one from our own calculations in space group P2_1/m.", "Without a U, the gap in r²SCAN of a compound with moments on an open d shell can be several times too narrow."]}, "run_times": {"this_property": ["Our DFT code, r²SCAN single point with density of states (28 atoms, 63 k-points, 300-point k-mesh for the density of states, spin-polarised): 1.9 min on 16 vCPUs (AMD EPYC)."]}}